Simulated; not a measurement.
{"formula": "Rh7Ir4Pt", "space_group": "P-1", "property": "electric field gradients and quadrupole couplings", "method": {"name": "r²SCAN", "program": "dft", "known_error": "These runs use's own PAW data, which differ from the ground state's."}, "notes": ["The gradients are for atoms at rest. Vzz is the tensor's principal value of largest size. A coupling is the size of eQVzz/h, for the isotope's tabulated quadrupole moment Q (Stone, IAEA, INDC(NDS)-0833, 2021). A site's number counts its element's sites in the structure's order.", "Spin–orbit coupling is left out, which can move the gradients at and beside Ir and Pt. In our tests it moved some heavy elements' by next to nothing, and Bi's in Bi₂Se₃ by over half.", "We haven't compared a gradient at Pt with measurement, so the known error doesn't cover it."], "caution": "Some of these results are doubtful; see the notes after them.", "structure": {"cell": {"a": 4.685, "b": 5.411, "c": 7.155, "alpha": 100.89, "beta": 109.13, "gamma": 90}, "sites": [["Rh", "1a", 0, 0, 0], ["Rh", "2i", 0.1682, 0.4162, 0.6631], ["Rh", "2i", 0.3342, 0.8356, 0.3365], ["Rh", "2i", 0.496, 0.2465, 0.0003], ["Ir", "2i", 0.1646, 0.9155, 0.6673], ["Ir", "2i", 0.3376, 0.3318, 0.3364], ["Pt", "1c", 0, 0.5, 0]], "relaxed_in": "r²SCAN", "starting_structure": "a calculated one from the Alexandria database"}, "values": {"sites": {"Rh1": {"Vzz_1e21_V_per_m2": 1.64, "asymmetry": 0.11}, "Rh2": {"Vzz_1e21_V_per_m2": -0.67, "asymmetry": 0.78}, "Rh3": {"Vzz_1e21_V_per_m2": -0.9, "asymmetry": 0.95}, "Rh4": {"Vzz_1e21_V_per_m2": null}, "Ir1": {"Vzz_1e21_V_per_m2": -1.41, "asymmetry": 0.57, "Vzz_axis": "at 19° to its shortest bond (to Rh)", "isotope": "191Ir", "quadrupole_coupling_size_MHz": 27.7, "highest_NQR_line_MHz": 14.6}, "Ir2": {"Vzz_1e21_V_per_m2": 1.58, "asymmetry": 0.11, "Vzz_axis": "at 16° to its shortest bond (to Rh)", "isotope": "191Ir", "quadrupole_coupling_size_MHz": 31.2, "highest_NQR_line_MHz": 15.6}, "Pt": {"Vzz_1e21_V_per_m2": 1.12, "asymmetry": 0.82}}}, "ground_state": {"method": "r²SCAN", "program": "dft", "energy_above_hull_meV_per_atom": 8, "magnetic_order": "none"}, "notes_on_the_results": {"notes": ["In 10²¹ V/m², Vzz comes out as +0.36 (asymmetry 0.80) at Rh4. That isn't given as a value, since it changes much with the k-points.", "At Ir1, a coarser mesh of k-points changes the gradient by 16%.", "At Ir2, a coarser mesh of k-points changes the gradient by 10%.", "By Löwdin's projections in the DFT code, Ir1's d orbitals hold 7.82 electrons, and dxy + dx²−y² − (dxz + dyz)/2 − dz² is +0.02, with z along the axis of Vzz; Ir2's d orbitals hold 7.82 electrons, and dxy + dx²−y² − (dxz + dyz)/2 − dz² is +0.02, with z along the axis of Vzz. These counts move charge from anions to cations, so they compare only between sites with like neighbours, and to about 0.03 electron. A positive imbalance makes Vzz more positive, but uneven p orbitals, which aren't counted, often outweigh it.", "The gradient at Pt is what is left of large parts that cancel.", "The gradient at Ir1 and Ir2 is less sure than the known error says.", "At Rh1, Rh2, Rh3 and Pt, a coarser mesh of k-points may change the gradient by up to a quarter, or by 0.04 × 10²¹ V/m² where it is small.", "Where the asymmetry is near 1, Vzz's sign and axis say little."]}, "run_times": {"this_property": ["r²SCAN single point with electric field gradients (12 atoms, 1,152 k-points): 76 s on 16 vCPUs (Intel Xeon).", "r²SCAN single point with electric field gradients on a coarser k-mesh as a check (12 atoms, 540 k-points): 27 s on 16 vCPUs (Intel Xeon).", "r²SCAN single point (12 atoms, 540 k-points): 72 s on 16 vCPUs (Intel Xeon).", "Together these used 47 vCPU-minutes."]}}